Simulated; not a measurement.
{"formula": "LaYPdSe3", "space_group": "P2_1/m", "property": "Bader charges", "method": {"name": "r²SCAN, with Bader's analysis of the density", "program": "our DFT code", "known_error": "In our tests on over 100 crystals, our DFT code's and VASP's mean charges of an element differed by 0.01 e in the median, and by about 0.3 e at most, in perchlorates, where our DFT code's match a calculation with all the electrons."}, "notes": ["Sites are numbered by element in the order of the structure's list, and are given only where an element's atoms differ by 0.05 e or more.", "A Bader charge is not an oxidation state: in a salt it's usually smaller, and in an alloy it also counts how the atoms share the space.", "Our own script averages the atoms' charges, and gives any maximum of the density on a bond between two like atoms of a non-metal or metalloid to those atoms."], "caution": "The crystal's structure or ground state is in some doubt; see the notes after the results.", "values": {"mean_charges_e": {"La": 1.8, "Y": 1.91, "Pd": -0.28, "Se": -1.14}, "charges_of_unlike_sites_e": {"Se1": -1.15, "Se2": -1.34, "Se3": -0.94}, "mean_basin_volumes_Å3": {"La": 21.9, "Y": 14.9, "Pd": 19.5, "Se": 30.5}}, "structure": {"cell": {"a": 8.107, "b": 4.063, "c": 9.229, "beta": 103.53}, "sites": [["La", "2e", 0.1932, 0.25, 0.2681], ["Y", "2e", 0.6827, 0.25, 0.1774], ["Pd", "2e", 0.0927, 0.25, 0.5966], ["Se", "2e", 0.0848, 0.25, 0.8708], ["Se", "2e", 0.5783, 0.25, 0.8491], ["Se", "2e", 0.7339, 0.25, 0.4862]], "relaxed_in": "r²SCAN", "starting_structure": "a calculated one from the Alexandria database"}, "ground_state": {"method": "r²SCAN", "program": "our DFT code", "energy_above_hull_meV_per_atom": 29, "magnetic_order": "none"}, "notes_on_the_results": {"notes": ["The remaining notes are on the crystal's structure and ground state.", "In r²SCAN, a gap as narrow as this crystal's is often half the real one, or less."]}, "run_times": {"this_property": ["Our DFT code, r²SCAN single point with Bader charges (12 atoms, 144 k-points): 35 s on 4 vCPUs (AMD EPYC)."]}}